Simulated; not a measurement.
{"formula": "Hg11Ga4P4Cl16", "space_group": "C2/m", "property": "spin–orbit splittings at the band edges", "method": {"name": "r²SCAN with spin–orbit coupling", "program": "dft", "known_error": "In our tests on 11 semiconductors with no atom heavier than tellurium, r²SCAN's split-off energies were typically 5% under the measured ones (in Carrier and Wei, arXiv:cond-mat/0403409), while its gaps are usually too narrow, and its spin splittings have had only one test against measurement (Sakano et al., arXiv:1205.3005)."}, "notes": ["The bands, and so the gap, were made self-consistent with spin–orbit coupling, with no atom moved.", "The crystal has an inversion, which with time reversal keeps every level twofold, so no band's spins are split.", "Coordinates of k are in the reciprocal axes of the conventional cell.", "The remaining notes are on the crystal's structure and ground state.", "The gap in r²SCAN+rVV10 is typically 20 to 30% too narrow, by our tests."], "caution": "The crystal's structure or ground state is in some doubt; see the notes after the results.", "structure": {"cell": {"a": 12.682, "b": 7.288, "c": 22.267, "beta": 102.16}, "sites": [["Hg", "2a", 0, 0, 0], ["Hg", "4i", 0.0058, 0, 0.1176], ["Hg", "4i", 0.2044, 0, 0.2844], ["Hg", "4i", 0.4611, 0, 0.4417], ["Hg", "8j", -0.0454, 0.2508, 0.279], ["Ga", "4i", 0.2522, 0, 0.6143], ["Ga", "4i", 0.3183, 0, 0.1156], ["P", "4i", 0.0219, 0, 0.2306], ["P", "4i", 0.3914, 0, 0.3309], ["Cl", "4i", 0.0778, 0, 0.5824], ["Cl", "4i", 0.2883, 0, 0.7154], ["Cl", "4i", 0.2812, 0, 0.0168], ["Cl", "4i", 0.5071, 0, 0.8466], ["Cl", "8j", 0.2483, 0.2592, 0.8457], ["Cl", "8j", 0.1745, 0.253, 0.4147]], "relaxed_in": "r²SCAN+rVV10", "starting_structure": "a measured one from the Crystallography Open Database"}, "values": {"r²SCAN_gap_without_the_coupling_eV": 2.26, "r²SCAN_gap_with_the_coupling_eV": 2.33, "valence_top_at": "zone-boundary point k = (0.5, 0.5, 0)", "conduction_bottom_at": "zone-boundary point k = (0, 0, 0.5)", "valence_spin_splitting_meV": 0, "valence_spin_splitting_coefficient_α_eV_Å": 0, "conduction_spin_splitting_meV": 0, "conduction_spin_splitting_coefficient_α_eV_Å": 0}, "ground_state": {"method": "r²SCAN+rVV10", "program": "dft", "energy_above_hull_meV_per_atom": 0, "magnetic_order": "none"}, "notes_on_the_results": {"notes": ["Without the coupling, neither edge is a threefold level that lies clear of the other bands, so no split-off energy is given.", "The remaining notes are on the crystal's structure and ground state.", "The crystal's relaxation moved far from the starting structure."]}, "run_times": {"this_property": ["r²SCAN single point (35 atoms, 12 k-points): 37 s on 4 vCPUs (Intel Xeon).", "r²SCAN single point (35 atoms, 50 k-points): 37 s on 16 vCPUs (Intel Xeon).", "r²SCAN single point with band energies, 2 runs (35 atoms, 12 k-points): 43 s (bands at 48 k-points) and 67 s (bands at 47 k-points) on 16 vCPUs (Intel Xeon).", "r²SCAN+SOC single point with band energies (35 atoms, 12 k-points, with a search for the band edges over many further k-points): 2.5 min on 16 vCPUs (Intel Xeon).", "Together these used 81 vCPU-minutes."]}}